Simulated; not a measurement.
{"title": "ClF₃ breaking its Cl–F bond, on bare rutile TiO₂(110)", "sort": "an etchant's dissociation", "process": "chemical etching, by neutral molecules or atoms in a vacuum, with no ions, light or solvent", "equation": "the surface + ClF₃(g) → ClF₂ (on 1 O) + F (on 1 Ti)", "notation": "A star marks an atom that is bound to the rest of the solid, a dot a dangling bond, and (g) one molecule or atom in the gas.", "surface": "bare rutile TiO₂(110).", "molecules": ["ClF₃, chlorine trifluoride"], "series": [{"series": "A molecule breaks one of its bonds on a bare surface (the surface: bare rutile TiO₂(110))", "what_changes": "the etchant", "here": "ClF₃"}, {"series": "A molecule breaks one of its bonds on a bare surface (the etchant: ClF₃)", "what_changes": "the surface and its site", "here": "bare rutile TiO₂(110)"}], "method": {"slab": "The slab was cut from the bulk crystal, with 3 trilayers, of which the lowest is held. Its back has split water, which stands in for the crystal below. For this record DFT relaxed all but the 54 held atoms of the slab's 126 (Ti₃₆H₁₂O₇₈), in a periodic cell of 10.97 by 10.97 Å at 72° (1.15 nm²) that is 27.5 Å high.", "dft": "Plane-wave PAW DFT, with a cutoff of 570 eV (around which the plane waves fade out), a 2×2 mesh of k-points shifted from Γ by 0.5 and 0.5 of a step, Gaussian smearing of 0.01 eV and a dipole correction. Each gas is one molecule in a box, at the same cutoff. Structures were converged on r²SCAN+rVV10's own forces, to 0.03 eV/Å unless a doubt says otherwise, by our optimiser, in which a learned potential only chooses the next point. Each energy is then a single point with a search for lower electronic states, magnetic ones included. The values in HSE06-D3(BJ), rev-vdW-DF2, RPBE and ωB97M-V are such single points on r²SCAN+rVV10's structures, and not those methods' own minima or saddles. RPBE has no dispersion term, so can put a state that dispersion binds, as it does a large adsorbed molecule, far too high.", "search": "Paths were searched with the potential PET-MAD (PET-MAD-S 1.6, learned from r²SCAN without spin), with D3(BJ) added. From 2 choices of reacting atoms it relaxed 80 poses with the bonds half made, tried to climb from 16 of them to saddles, and drove the bonds from 10 other starts, and found 10 paths, repeats included. One of the lowest paths was then tried in DFT. A lower path, or another reaction altogether, may exist. Any barrier between the gas and the path's start wasn't searched for in DFT. Beside those counts, a second search from 34 new starts, with another learned potential, offered DFT two further paths. The lowest product was sought from poses of the whole gas, and then by 641 relaxations in another learned potential, with the fragments set down at random sites or as in like cases' products. DFT relaxed 5 of the forms that those searches gave. The times that are listed leave out those searches' runs on the potentials.", "zero_point_terms": "They are harmonic, from the vibrations of 13 atoms at and around the reacting bonds, with all the others held."}, "known_errors": ["This sort of step hasn't been checked against measurements. Where 17 saddles from the same search were set against experiments, mostly for small molecules on silicon and metals, r²SCAN+rVV10's energy from the gas was off by 0.38 eV on average (70% of their mean size), and too low in 16.", "In a random 44 steps with a whole barrier, a harder search from another seed moved that by a mean 0.04 eV (3%), and lowered no highest saddle by over 0.05 eV, but in two it found only a barrier 0.3 or 0.5 eV (5 or 48%) higher. Of eight with a partial or stray path, it lowered one by 1.05 eV (75% of those barriers' mean). Of 11 with no barrier, it gave a saddle in one. ", "Energies are electronic ones, extrapolated to no smearing, with no zero-point, thermal or entropy terms and no spin–orbit coupling. They hold for this slab and coverage, and the slab's size wasn't varied for this case."], "doubts": ["Some of these results are doubtful; see the notes after them."], "reacting_bonds": {"mechanism_searched": "One Cl–F bond parts. The halves were drawn towards open atoms of the surface, but are free to end anywhere, or to part further.", "site_and_mechanism": "with F drawn to Ti and Cl to O", "bonds_to_break": ["F128–Cl127"], "pairs_that_the_search_drew_together": ["Ti97–F128", "O121–Cl127"]}, "outcome": "No barrier was found along this path. DFT followed it downhill to the reacted state. It starts 0.29 eV below the reactants apart, with the gas's nearest atom 3.3 Å from one of the surface's. The gas can also stay whole, as the adsorbed complex, and the barrier from that is unknown. The lowest product found with no other bond of the gas parted is ClF₂ (on 1 O and 1 Ti) + F (on 1 Ti).", "values": [{"quantity": "barrier from the path's start to its end", "definition": "No saddle was found, in r²SCAN+rVV10. The other methods didn't test that.", "eV": {"r²SCAN+rVV10": 0.0}}, {"quantity": "adsorption energy", "definition": "The energy of the adsorbed complex less that of the reactants apart. It's negative where the gas binds, before it reacts. Only places near the reacting sites were searched.", "eV": {"r²SCAN+rVV10": -0.92, "HSE06-D3(BJ)": -0.71, "rev-vdW-DF2": -0.75, "RPBE": 0.1, "ωB97M-V": -0.74}, "agreement": "The slab's 4 methods with dispersion agree on the sign, and span 0.21 eV, or 23% of r²SCAN+rVV10's value. RPBE, without dispersion, has the opposite sign to r²SCAN+rVV10.", "zero_point_term_to_add_eV": {"r²SCAN+rVV10": 0.02}}, {"quantity": "reaction energy", "definition": "The energy of the path's end less that of the reactants apart. It's negative where the step releases energy. The product is the minimum in which this path ends, and may not be the lowest.", "eV": {"r²SCAN+rVV10": -1.84, "HSE06-D3(BJ)": -1.79, "rev-vdW-DF2": -1.62, "RPBE": -0.87, "ωB97M-V": -1.83}, "agreement": "The slab's 4 methods with dispersion agree on the sign, and span 0.22 eV, or 12% of r²SCAN+rVV10's value. RPBE, without dispersion, has the same sign as r²SCAN+rVV10.", "zero_point_term_to_add_eV": {"r²SCAN+rVV10": 0.02}}, {"quantity": "reaction energy to the lowest product found", "definition": "The energy of the same bond's splitting, to the lowest product of a separate search over sites and conformers, which a learned potential proposed and DFT relaxed. No path to that product was calculated. This case's series take this value. In it Cl127 is bonded to O122, F130 and F128; F129 is bonded to Ti98. The lowest product also has O86–Ti98 parted, which its energy includes.", "eV": {"r²SCAN+rVV10": -2.0, "HSE06-D3(BJ)": -1.82, "rev-vdW-DF2": -1.77, "RPBE": -1.07, "ωB97M-V": -2.02}, "agreement": "The slab's 4 methods with dispersion agree on the sign, and span 0.25 eV, or 12% of r²SCAN+rVV10's value. RPBE, without dispersion, has the same sign as r²SCAN+rVV10."}], "states": {"about": "All of these are r²SCAN+rVV10's, unless a key names another method. An atom's number is its place in the cell, and a bonded neighbour is any atom within about 1.3 times the sum of the covalent radii, which at a saddle can be a mere contact. Energies count from the surface before the step, with any arriving gas far away. A slab's gap and edges are those of the whole thin slab at its k-points, surface states and underside included, so they aren't the material's own. Those points omit Γ, so they can overstate even the slab's gap, and serve only to compare states. Where a molecule has no bound empty level, its LUMO is a state of its box. The dipole is the whole cell's, and is positive where its positive end is on top.", "in_order": [{"state": "the surface before the step", "is": "a minimum", "bonded_neighbours_Å": {"Ti97": "O85 1.80, O109 1.94, O118 1.94, O114 1.94, O117 1.94", "O121": "Ti108 1.82, Ti103 1.82"}, "bader_charges_e": {"Ti97": 2.33, "O121": -1.04}, "gap_eV": {"r²SCAN+rVV10": 2.38, "HSE06-D3(BJ)": 3.51}, "band_edges_from_the_vacuum_eV": {"r²SCAN+rVV10": {"highest_filled": -7.6, "lowest_empty": -5.22}, "HSE06-D3(BJ)": {"highest_filled": -8.33, "lowest_empty": -4.82}}, "dipole_e_Å": -0.52}, {"state": "the arriving gas", "is": "a molecule of ClF₃", "lengths_Å": {"F128–Cl127": 1.71}, "bonded_neighbours_Å": {"Cl127": "F129 1.61, F128 1.71, F130 1.71", "F128": "Cl127 1.71"}, "bader_charges_e": {"Cl127": 1.31, "F128": -0.47}, "homo_lumo_gap_eV": {"r²SCAN+rVV10": 3.45, "HSE06-D3(BJ)": 5.12}}, {"state": "the adsorbed complex", "is": "a minimum off the path, the lowest that was found with the gas whole, which may lie at another site", "energy_eV": -0.92, "lengths_Å": {"F128–Cl127": 1.91, "F128–Ti97": 2.06, "Cl127–O117": 2.42}, "bonded_neighbours_Å": {"Ti97": "O85 1.88, O109 1.89, O114 1.95, O118 1.95, O117 2.04, F128 2.06", "O117": "Ti102 1.95, Ti97 2.04, Ti105 2.06", "Cl127": "F129 1.63, F130 1.66, F128 1.91", "F128": "Cl127 1.91, Ti97 2.06"}, "bader_charges_e": {"Ti97": 2.38, "O117": -1.18, "Cl127": 1.26, "F128": -0.57, "sum over the atoms from the gas": -0.08}, "gap_eV": {"r²SCAN+rVV10": 2.11, "HSE06-D3(BJ)": 3.26}, "dipole_e_Å": -0.41}, {"state": "the path's start", "is": "no minimum, but the point from which DFT's free relaxation began, as the potential's search placed it", "energy_eV": -0.29, "lengths_Å": {"F128–Cl127": 1.73, "Ti97–F128": 3.79, "O121–Cl127": 3.29}}, {"state": "the path's end", "is": "a minimum", "energy_eV": -1.84, "lengths_Å": {"F128–Cl127": 2.7, "Ti97–F128": 1.79, "O121–Cl127": 1.77}, "bonded_neighbours_Å": {"Ti97": "F128 1.79, O118 1.95, O117 1.95, O109 1.96, O114 1.96, O85 2.18", "O121": "Cl127 1.77, Ti108 2.01, Ti103 2.01", "Cl127": "F130 1.64, F129 1.73, O121 1.77", "F128": "Ti97 1.79"}, "bader_charges_e": {"Ti97": 2.4, "O121": -1.0, "Cl127": 1.23, "F128": -0.62, "sum over the atoms from the gas": -0.25}, "gap_eV": {"r²SCAN+rVV10": 2.41, "HSE06-D3(BJ)": 3.57}, "dipole_e_Å": -0.85, "other_bonds_since_the_reactants": "O85–Ti97 parted"}]}, "structures": {"about": "Positions in Å of the reacting groups and the atoms that hold them, with the vacuum along +z. The minima and saddles are r²SCAN+rVV10's. The slab is periodic in its plane, so two bonded atoms may be printed a cell apart.", "the path's start": "O85 3.33 10.46 12.86; Ti97 3.33 10.46 14.66; Ti103 2.61 13.94 15.03; Ti108 0.22 12.19 15.03; O109 3.80 12.31 14.97; O114 1.42 10.56 14.97; O117 2.86 8.60 14.96; O118 5.24 10.34 14.96; O121 1.42 13.07 16.10; Cl127 1.87 12.24 19.26; F128 2.51 10.92 18.33; F129 2.37 11.44 20.57; F130 1.29 13.46 20.30", "the path's end": "O85 3.33 10.45 12.85; Ti97 3.32 10.46 15.04; Ti103 2.70 14.02 14.87; Ti108 0.12 12.12 14.87; O109 3.81 12.36 14.86; O114 1.36 10.56 14.86; O117 2.84 8.57 14.92; O118 5.26 10.35 14.92; O121 1.45 13.01 16.08; Cl127 1.74 12.62 17.79; F128 3.23 10.59 16.82; F129 1.93 12.35 19.48; F130 0.80 13.90 18.18"}, "notes_on_the_results": {"doubts": ["Binding on this face swings with the number of layers. On the bare slab, split water is bound about 0.1 eV (8%) more strongly than the mean for six and seven layers, and NH₃ within 2% of it. The slab's highest filled level lies in its lower half, about 0.3 eV inside the upper half's gap."]}, "run_times": ["search for the step's paths with the learned potential PET-MAD and D3(BJ) (130 atoms): 1,533 s on 16 vCPUs (Intel Xeon).", "starts for a second search with the learned potential PET-MAD and D3(BJ) (130 atoms): 322 s on 8 vCPUs (AMD EPYC).", "searches for saddles and their ends with a learned potential, and not DFT (130 atoms): 61 s on one shared H100.", "single points on a second search's paths with the learned potential PET-MAD and D3(BJ) (130 atoms): 254 s on 4 vCPUs (AMD EPYC).", "r²SCAN+rVV10 relaxation, with the learned potential PET-MAD choosing the steps, 8 runs (126 to 130 atoms): 116 to 361 s each on 16 vCPUs (AMD EPYC, AMD EPYC 9755, Intel Xeon, Intel Xeon 6975P-C).", "r²SCAN+rVV10 single point, with a search for lower electronic states, 10 runs (126 to 130 atoms): 230 to 1,109 s each on 16 vCPUs (AMD EPYC, AMD EPYC 9755, Intel Xeon).", "r²SCAN+rVV10 relaxation of a molecule in the DFT code, with the learned potential PET-MAD choosing the steps (4 atoms): 16 s on 8 vCPUs (AMD EPYC).", "r²SCAN+rVV10 single point of a molecule in the DFT code, with a search for lower electronic states (4 atoms): 16 s on 8 vCPUs (AMD EPYC).", "r²SCAN+rVV10 search for saddles and their ends in the DFT code, with the learned potential PET-MAD choosing the steps (130 atoms): 359 s on 16 vCPUs (AMD EPYC).", "rev-vdW-DF2 single point, with a search for lower electronic states, 2 runs (126 to 130 atoms): 193 to 407 s each on 16 vCPUs (Intel Xeon, Intel Xeon 6975P-C).", "RPBE single point, with a search for lower electronic states, 2 runs (126 to 130 atoms): 94 to 195 s each on 16 vCPUs (AMD EPYC, Intel Xeon 6975P-C).", "HSE06-D3(BJ) single point, with a search for lower electronic states (130 atoms): 39 s on one H100.", "ωB97M-V single point, with a search for lower electronic states (130 atoms): 93 s on one H100.", "rev-vdW-DF2 single point of a molecule in the DFT code, with a search for lower electronic states (4 atoms): 15 s on 8 vCPUs (AMD EPYC).", "RPBE single point of a molecule in the DFT code, with a search for lower electronic states (4 atoms): 6 s on 8 vCPUs (AMD EPYC).", "HSE06-D3(BJ) single point of a molecule in the DFT code, with a search for lower electronic states (4 atoms): 34 s on 8 vCPUs (Intel Xeon).", "ωB97M-V single point of a molecule in the DFT code, with a search for lower electronic states (4 atoms): 63 s on 8 vCPUs (Intel Xeon).", "HSE06-D3(BJ) single point, with a search for lower electronic states (126 atoms): 2,253 s on 16 vCPUs (Intel Xeon).", "a run of the DFT code that needed more memory, 2 runs (126 to 130 atoms): 1,242 to 3,822 s each on 16 vCPUs (AMD EPYC, Intel Xeon).", "ωB97M-V single point, with a search for lower electronic states (126 atoms): 6,034 s on 32 vCPUs (Intel Xeon).", "rev-vdW-DF2 single points on 2 structures in the DFT code, with a search for lower electronic states (130 atoms): 845 s on 16 vCPUs (Intel Xeon).", "RPBE single points on 2 structures in the DFT code, with a search for lower electronic states (130 atoms): 415 s on 16 vCPUs (Intel Xeon).", "HSE06-D3(BJ) single points on 2 structures in the DFT code, with a search for lower electronic states (130 atoms): 3,167 s on 16 vCPUs (AMD EPYC).", "ωB97M-V single points on 2 structures in the DFT code, with a search for lower electronic states (130 atoms): 185 s on one H100.", "r²SCAN+rVV10 force constants by finite differences in the DFT code, 3 runs (126 to 130 atoms): 1,572 to 2,005 s each on 16 vCPUs (AMD EPYC, Intel Xeon).", "r²SCAN+rVV10 force constants by finite differences in the DFT code (4 atoms): 137 s on 8 vCPUs (Intel Xeon)."]}